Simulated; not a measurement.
{"what": "Modifying a surface, as before an etch: added HCl, on a rearranged form of hydroxylated α-Al₂O₃(1-102), with terminal OH and bridging OH", "coverage": "2 HCl molecules in the cell, which is 1.6 per nm², or 2/5 for each (1×1) cell of the unreconstructed face", "series": "The coverage changes, through 1, 2, 4, 6 and 8 in the cell.", "method": "Plane-wave PAW DFT in our DFT code, with a smooth cutoff centred on 570 eV, a Γ-centred 2×2 mesh, a dipole correction, and Gaussian smearing of 0.02 eV, extrapolated to zero. Slabs and gases were relaxed in r²SCAN+rVV10. RPBE, rev-vdW-DF2 and HSE06 are single points on the r²SCAN+rVV10 structures and lattice, and of those only rev-vdW-DF2 has dispersion. The cell keeps the untreated lattice, so a modified layer can be strained. Energies have no zero-point, thermal or spin–orbit terms, and none is a barrier. Each slab's energy had a search for lower electronic states, spin-polarised ones included (a lighter one in HSE06). Each gas is the lowest of a few shapes, in each functional's own lowest spin, which needn't be the measured ground state.", "starting_surface": "Al₆₀H₂₀O₁₀₀, over 121.7 Å². The slab was cut from the bulk crystal, with 3 layers of five planes, of which the lowest is held. Water was split on it, at places that were sought with the learned potential PET-MAD and ranked in r²SCAN+rVV10. Its back has the same ending, which is held too. All that, and any count in its name, describes the surface as it was first made. A further search with nothing added, on learned potentials and then in DFT, found a rearranged form, which is the start here. Its energy against the first, in eV a cell, is -0.35 in r²SCAN+rVV10, +0.01 in RPBE and -0.27 in rev-vdW-DF2. Back bonds broken: none. New ones: none. It has 4 fewer OH and 2 more H₂O. A real surface needn't have this form.", "search": "Basin hopping with short anneals, on the learned potentials PET-MAD-XS and PET-MAD-S (1.6), which have no spin, tried 4,223 structures, with the added atoms on the surface, in its bonds and beneath it. The lowest from a search that began on the surface as it was first made was a start and a candidate too. The lowest structures at a lower coverage (repeated at other sites) and with other added elements were also tried here, first on a learned potential. The surface's own atoms could move, but none was added or lost. A structure didn't count if a molecule had come off (but for a hydride that hydrogen bonds hold), if two like added atoms had bonded, if one lay among the held atoms, or if it stood over 6 Å above the starting top. DFT calculated 17 of them and relaxed 13, with PET-MAD-S choosing the optimiser's steps. The lowest in this cell needn't be the real surface's form, nor one that it can reach.", "known_errors": "This surface's values haven't been checked against measurements. On elemental metals, r²SCAN+rVV10 overbound 14 measured adatoms by a mean 12% of their bonds (0.41 eV), and RPBE erred by 5%. Against nine measured enthalpies of reactions among main-group gases, the bare electronic energies were off by a mean 2% (0.16 eV) in r²SCAN+rVV10, 8% in RPBE, 5% in rev-vdW-DF2 and 2% in HSE06. Against four of tungsten's fluorides, which also lack spin–orbit coupling, r²SCAN+rVV10 overbound by a mean 7% (0.9 eV). Removal energies haven't been checked against measurements, and aren't etch rates. They can jump by several eV between coverages, with how well the hole heals. Of about 1,600 whose remaining atoms another calculation also reached, a fifth were over 10% lower with the rest in its lowest known form. RPBE's removal energies can be far below the others'. In one test each on Si, TiN and HfO₂, relaxing the slabs in RPBE at its own volume raised them by 1, 5 and 19% (up to 0.65 eV), which closed under a fifth of that difference. A second search, twice as hard and from another seed, ended over 0.05 eV a cell above or below the first in 3 of 78 plain overlayers, and in 33 of 76 rebuilt layers. Those 33 differed by a median 3% of the mean reaction energy (0.04 eV), and four by over 10%. On the same structures and one k-point, VASP differed from our DFT code by a mean 0.7% in both 173 reaction energies (0.01 eV) and 100 removal energies (0.03 eV).", "lowest_structure_in_r²SCAN+rVV10": "The added atoms lie on the surface, and break none of its back bonds. Still whole: 0 of the 2 HCl.", "reaction_energies_eV (negative is downhill)": [{"reaction": "HCl(g) → HCl(surface, split or whole)", "mean_from_the_starting_surface": {"r²SCAN+rVV10": -2.18, "RPBE": -1.45, "rev-vdW-DF2": -1.95, "HSE06": -1.89}, "methods_on_its_sign": "they agree", "mean_from_1_to_2_in_the_cell": {"r²SCAN+rVV10": -2.21, "RPBE": -1.45, "rev-vdW-DF2": -1.99, "HSE06": -1.89}}], "taking_off_an_atom": {"about": "The energy to take one atom of the surface into the gas, alone or with ligands from within 5 Å. PET-MAD-S ranked up to 12 unlike atoms that have enough within that reach, mostly with only their own and the nearest others, and DFT relaxed what the easiest of those left behind. That had no further search, so each value is an upper bound on its reaction's energy in this cell. A lone atom was taken from a modified site. Bonds and moves are net changes, since a like atom can drop into the hole. Only these products were tried.", "from_this_surface": [{"leaves_as": "H₂O(g)", "its_unpaired_electrons_in_r²SCAN+rVV10": 0, "energy_eV": {"r²SCAN+rVV10": 1.94, "RPBE": 1.07, "rev-vdW-DF2": 1.71, "HSE06": 1.61}, "methods_on_the_sign": "they agree", "bonds_cut": {"Al–O": 1}, "its_ligands": "It had 2 of its 2 ligands already.", "atoms_tried": 12, "largest_move_of_the_rest_Å": 0.79}]}, "the_modified_layer": {"about": "All in r²SCAN+rVV10, as means over each group. For the surface's own atoms, two numbers are the values before and after the modification. Bonds are judged by distance. A back bond joins two of the starting surface's atoms, other than H and terminal groups, and counts as broken once it's 25% longer or another atom has gone into it. ICOHP (more negative for a stronger covalent bond, and not a bond energy) and the bond order ICOBI come from our DFT code's own, still provisional projection, and compare only between bonds of the same elements. Bader's charges are left out where their basins are in doubt. Löwdin's depend on the projection, and show only trends.", "added_atoms": [{"atoms": "2 Cl, bonded to 1 Al", "height_over_those_Å": 2.09, "Bader_charge_e": -0.81, "Löwdin_charge_e": -0.36, "Cl–Al": {"length_Å": 2.269, "ICOHP_eV": -5.7, "ICOBI": 0.61}}, {"atoms": "2 H, bonded to 1 O", "height_over_those_Å": 0.72, "Bader_charge_e": 0.61, "Löwdin_charge_e": 0.38, "H–O": {"length_Å": 0.985, "ICOHP_eV": -8.8, "ICOBI": 0.71}}], "lowest_and_highest_added_atom_over_the_starting_top_Å": [-1.39, -0.27], "mean_distance_to_the_nearest_like_added_atom_Å": {"H": 5.13, "Cl": 5.04}, "the_surface's_atoms": [{"atoms": "2 Al, bonded to 1 Cl of the added atoms", "rise_Å": 0.25, "Bader_charge_e": [2.58, 2.58], "change_of_Löwdin_charge_e": -0.16, "back_bonds_an_atom": {"before": 5.0, "kept": 5.0}, "kept_back_bonds": {"to": "O", "length_Å": [1.862, 1.933], "ICOHP_eV": [-5.11, -4.37], "ICOBI": [0.461, 0.385]}}, {"atoms": "2 O, bonded to 1 H of the added atoms", "rise_Å": 0.08, "Bader_charge_e": [-1.71, -1.54], "change_of_Löwdin_charge_e": 0.16, "back_bonds_an_atom": {"before": 3.0, "kept": 3.0}, "kept_back_bonds": {"to": "Al", "length_Å": [1.838, 1.97], "ICOHP_eV": [-5.57, -4.02], "ICOBI": [0.499, 0.343]}}], "broken_back_bonds_in_the_cell": 0}, "levels_eV": {"about": "The edges are the highest filled and lowest empty levels on the mesh, from the vacuum over the top face. The whole slab's are often states of its untreated back, so the upper half's take only levels with a third or more of their weight above about the starting slab's middle, and can jump by 1 eV or more as a level crosses that share. They are a thin slab's, which may be surface states, and aren't the bulk's ionisation energy or electron affinity.", "edges": {"r²SCAN+rVV10": {"before": {"whole_slab": [-6.41, -1.4], "upper_half": [-6.41, -1.4]}, "after": {"whole_slab": [-6.8, -1.66], "upper_half": [-6.8, -1.51]}}, "HSE06": {"before": {"whole_slab": [-7.22, -1.23], "upper_half": [-7.22, -1.23]}, "after": {"whole_slab": [-7.62, -1.51], "upper_half": [-7.62, -1.37]}}}, "rise_of_the_vacuum_level_over_the_held_atoms'_potential": {"r²SCAN+rVV10": 0.34, "RPBE": 0.35, "rev-vdW-DF2": 0.3, "HSE06": 0.37}}, "other_structures": {"others_that_r²SCAN+rVV10_relaxed_to_within_0.01_to_0.2_eV_a_cell": 4}, "structure": {"about": "Relaxed in r²SCAN+rVV10, in Cartesian Å, and without its 115 deepest atoms.", "cell": [[10.798, 0.0, 0.0], [0.674, 11.272, 0.0], [0.0, 0.0, 33.0]], "added": ["Cl 1.75 4.92 15.01", "Cl 4.03 9.41 14.99", "H 11.04 5.98 13.93", "H 2.69 10.49 13.90"], "others": ["H 10.77 11.03 15.27", "H 8.71 7.29 15.25", "H 5.74 2.04 15.24", "H 0.37 3.35 14.92", "H 6.37 4.29 14.79", "H 7.07 5.78 14.77", "H 10.42 1.90 14.77", "O 10.35 2.90 14.62", "O 6.25 5.25 14.60", "O 10.07 0.38 14.54", "O 5.85 2.66 14.52", "O 8.14 7.04 14.51", "H 4.44 3.64 13.88", "H 6.93 8.18 13.88", "H 8.57 1.36 13.87", "O 10.74 6.59 13.22", "O 6.59 8.82 13.20", "O 8.30 2.01 13.19", "O 4.14 4.27 13.18", "O 2.39 11.08 13.17", "O 11.24 9.21 13.12", "O 6.37 0.18 13.11", "O 2.19 2.43 13.11", "O 8.79 4.71 13.10", "O 4.61 6.97 13.09", "Al 4.70 8.79 12.94", "Al 6.44 2.03 12.94", "Al 11.31 11.06 12.92", "Al 8.86 6.55 12.92", "Al 2.30 4.28 12.89", "Al 9.78 3.26 12.87", "Al 5.61 5.52 12.86", "Al 1.39 7.78 12.66", "Al 3.13 1.01 12.64", "Al 7.98 10.03 12.63", "O 2.18 6.09 12.19", "O 4.61 10.59 12.18", "O 0.52 4.08 12.17", "O 8.80 8.35 12.16", "O 10.55 1.54 12.16", "O 6.37 3.79 12.16", "O 2.94 8.59 12.15", "O 9.55 10.83 12.14", "O 4.69 1.80 12.13", "O 7.12 6.33 12.12", "Al 7.89 4.62 11.45", "Al 3.74 6.88 11.44", "Al 1.24 2.39 11.43", "Al 10.31 9.16 11.42", "Al 5.46 0.15 11.42", "Al 4.60 3.52 11.37", "Al 8.76 1.27 11.37", "Al 0.37 5.73 11.36", "Al 2.80 10.25 11.35", "Al 6.98 7.98 11.34", "O 8.97 3.15 11.04", "O 4.79 5.41 11.03", "O 2.77 3.64 11.03", "O 9.39 5.90 11.02", "O 1.01 10.39 11.01", "O 5.19 8.16 11.01", "O 6.95 1.36 11.01", "O 0.58 7.67 11.01", "O 2.32 0.90 10.99", "O 7.18 9.92 10.99"]}, "run_times": ["r²SCAN+rVV10 relaxation of the starting surface in our DFT code, with other functionals' single points, 2 runs (180 atoms): 586 to 1,087 s each on 16 vCPUs (AMD EPYC, AMD EPYC 9755).", "r²SCAN+rVV10 relaxations of a gas in our DFT code, with other functionals' single points, 2 runs (2 to 3 atoms): 291 to 800 s each on 8 vCPUs (AMD EPYC).", "r²SCAN+rVV10 relaxations with the treatment undone, in our DFT code (180 atoms): 283 s on 16 vCPUs (AMD EPYC 9755).", "HSE06 single points in our DFT code, from r²SCAN+rVV10's states, 2 runs (180 to 184 atoms): 42 to 78 s each on one H100.", "basin hopping on the learned potentials PET-MAD-XS and PET-MAD-S (1.6), 2 runs (184 atoms): 2,782 to 3,300 s each on 16 vCPUs (Intel Xeon).", "r²SCAN+rVV10 relaxations of a coverage's candidates in our DFT code, with other functionals' single points (184 atoms): 3,705 s on 16 vCPUs (AMD EPYC 9755).", "relaxations with a learned potential, and not DFT, 3 runs (184 atoms): 2 s each on one shared H100.", "r²SCAN+rVV10 relaxations of the surfaces that products leave behind, in our DFT code, with other functionals' single points (181 atoms): 1,341 s on 16 vCPUs (Intel Xeon 6975P-C)."]}